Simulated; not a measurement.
{"formula": "AcTeCl", "space_group": "P4/nmm", "property": "orbital make-up of the electronic states", "method": {"name": "r²SCAN+rVV10, with Löwdin's projections of the states", "program": "our DFT code", "known_error": "In our tests on 61 crystals, our DFT code and VASP agreed within 0.05 eV on a centre and 1 point on a share nine times in ten, but another choice of orbitals often changes a share by 10 to 60% of itself, and typically moves a centre by 0.1 eV, or by 0.3 for an early metal's d and 0.7 for a metal's p."}, "notes": ["Our DFT code projects the states on free atoms' orbitals, made orthogonal by Löwdin's method, and our own script averages over energy, so counts and shares are approximate.", "A shell's centre is the mean energy of the middle 80% of its filled states, over all its element's atoms, and its marks are the means around their 10% and 90% points. Its count includes its share of the bonds, so a formally empty shell has one too.", "Energies are from the valence-band top, and states are counted down to −12 eV, or −17 for Ac 6d, Te 5s, Te 5p and Cl 3p. A shell may have gaps between its marks, so its centre is a mean and needn't be a level. Weight in a distant band can pull a mark far out, and the centre too.", "The shares of the highest filled and the lowest empty state are means over any states that are degenerate with them. Those within 0.3 eV can differ, since a flatter band nearby can outweigh that state.", "The rest of the states lies in shells that aren't named, such as most elements' outer s, or in no orbital, as between the atoms. Most metals' empty p shells aren't projected on, so their neighbours' counts and shares take in part of that weight.", "The d shell of Ac is wide enough to take in part of the neighbours' states, so its weight in the filled states can be too high.", "The f shell of Ac is empty in the free atom, so its count is mixed in from other states, and its weight in the filled states depends much on the projection.", "r²SCAN puts the empty f levels of Ac too low, so their share of the lowest empty states can be too high.", "These states are calculated without spin–orbit coupling, which would split Te 5p.", "The remaining notes are on the crystal's structure and ground state.", "The gap in r²SCAN+rVV10 is typically 20 to 30% too narrow, by our tests.", "With spin–orbit coupling a gap in r²SCAN+rVV10 is usually too narrow, so it needn't be nearer the real one than the gap without."], "values": {"filled_shells": {"Ac 6d": {"electrons_per_atom": 1.8, "centre_eV": null, "lower_mark_eV": null, "upper_mark_eV": -0.9}, "Ac 5f": {"electrons_per_atom": 0.4, "centre_eV": -2.87, "lower_mark_eV": -8.2, "upper_mark_eV": -0.6}, "Te 5s": {"electrons_per_atom": 1.6, "centre_eV": -9.86, "lower_mark_eV": -10.2, "upper_mark_eV": -9.6}, "Te 5p": {"electrons_per_atom": 4.5, "centre_eV": -1.44, "lower_mark_eV": -2.8, "upper_mark_eV": -0.5}, "Cl 3p": {"electrons_per_atom": 5.3, "centre_eV": -4.28, "lower_mark_eV": -5.2, "upper_mark_eV": -2.8}}, "shares_within_0.3_eV_of_the_valence_band_top_percent": {"Te 5p": 79, "Cl 3p": 6, "Ac 5f": 6, "Ac 6d": 5, "the rest": 4}, "shares_within_0.3_eV_of_the_conduction_band_bottom_percent": {"Ac 6d": 85, "Ac 5f": 7, "Te 5p": 2, "the rest": 7}, "shares_of_the_highest_filled_state_percent": {"Te 5p": 76, "Cl 3p": 14, "Ac 5f": 1, "Te 5s": 1, "the rest": 8}, "shares_of_the_lowest_empty_state_percent": {"Ac 6d": 88, "Ac 5f": 6, "the rest": 7}}, "structure": {"origin_choice": 2, "cell": {"a": 4.671, "c": 8.478}, "sites": [["Ac", "2c", 0.25, 0.25, 0.2428], ["Te", "2c", 0.25, 0.25, 0.6423], ["Cl", "2a", 0.75, 0.25, 0]], "relaxed_in": "r²SCAN+rVV10", "starting_structure": "a calculated one from the Alexandria database"}, "ground_state": {"method": "r²SCAN+rVV10", "program": "our DFT code", "energy_above_hull_meV_per_atom": 0, "magnetic_order": "none"}, "notes_on_the_results": {"notes": ["Part of Ac 6d lies far down, among the s bands, which pull its lower mark down to −12.0 eV, and can pull its centre too, which comes out at −3.70 eV, so neither is given as a value."]}, "run_times": {"this_property": ["Our DFT code, r²SCAN+rVV10 single point with density of states (6 atoms, 108 k-points, 1,008-point k-mesh for the density of states): 17 s on 16 vCPUs (Intel Xeon)."]}}